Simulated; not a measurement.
{"fragment": "CH2C(CH)OH", "formula": "C3H4O", "face": "Pt(111)", "about": "Part of a network of reactions for the thermal atomic layer deposition of Pt on itself. The slab was cut from the crystal at rev-vdW-DF2's lattice (a = 3.954 Å), and is 6.8 Å thick, with its lowest 50% of atoms held. In rev-vdW-DF2's tests of this slab with Cl, CO and an adatom, a finer k-mesh than the energies' moved an energy of adsorption by up to 0.02 eV (1.5%), a wider cell (where the site was the same) by 0.03 eV (1.7%), and more held layers by 0.04 eV (2.7%), where the percentages are of those energies' mean size.", "method": "Plane-wave PAW DFT. rev-vdW-DF2 made the structures and vibrations, from starts that learned potentials proposed, and r²SCAN+rVV10, optB88-vdW and RPBE are single points on those structures. optB88-vdW is close kin to rev-vdW-DF2, so their agreement shows little, and RPBE has no dispersion, so it binds large fragments too weakly. A star marks what is adsorbed. Each fragment is alone in its cell on a clean face, where a film that grows is crowded and rough. Energies are electronic, with no zero-point energy unless they say so. The slab is Pt76, with its lowest 38 atoms held, in a cell of 1.29 nm² by 22.5 Å, with a dipole correction. Its k-mesh is 2×2 shifted for structures and 3×3 shifted for energies, which are extrapolated from a Gaussian smearing of 0.2 eV. Each energy had a search for lower electronic states. rev-vdW-DF2's also tested for a magnet, and the other methods have spin only where it found one. Free molecules and solids were relaxed in rev-vdW-DF2 too, in cells and meshes of their own, and each method has one cutoff for them and the slab. Atoms count as bonded within 1.22 times the sum of their covalent radii plus 0.1 Å, and hollows of different stacking aren't told apart. Wavenumbers are with the slab held still, so by the reduced mass the stretch of a bond to one of its atoms is too low, by up to about half where that atom is much the lighter.", "search": "The learned potential PET-MAD relaxed 112 starts, which were made by docking it at random sites. It then tried 64 changes to the lowest. Another learned potential relaxed 144 more starts. DFT relaxed 5 of the proposed structures.", "known_errors": ["Against 9 binding energies of H, O and small molecules on Ru, Rh and Ir, derived from measurements, the mean absolute error was 0.33 eV (29% of the mean size) in rev-vdW-DF2, 0.49 (43%) in r²SCAN+rVV10, 0.33 (29%) in optB88-vdW and 0.29 (25%) in RPBE. In rev-vdW-DF2, all of them were too strong. RPBE's error is mostly that of NH₃ and two alkanes, which it binds too weakly or not at all. In rev-vdW-DF2, 7 differences between them of over 0.2 eV (0.61 on average) were 25% off, and 100% had the right sign. So rev-vdW-DF2 missed our pass mark (0.2 eV and 25%, with differences under 50% off and 85% right in sign). Trends between faces are barely tested. No measured case had a halogen, a precursor or a large ligand, or was on Mo or a compound.", "A random 75 early fragments were searched again, about three times as hard and from another seed. In rev-vdW-DF2 that found a state over 0.1 eV lower (3% of a mean formation energy) in 6 of them, by at most 0.8 eV. The larger ones among them had had about 50 to 65 starts on PET-MAD, where later ones have 112."], "first_starts_that_became_something_else_on_PET-MAD": {"CH2CHCOH*": 1}, "formation_energy_eV": {"reaction": "3 CH4(g) + H2O(g) → CH2C(CH)OH* + 5 H2(g)", "rev-vdW-DF2": 2.7, "r²SCAN+rVV10": 2.83, "optB88-vdW": 2.76, "RPBE": 4.23, "range": "1.53 eV, 49% of their mean size (0.13 eV without RPBE)", "signs": "agree"}, "in_rev-vdW-DF2": {"bonded": "C to 2 Pt; C to 1 Pt (×2)", "bonds_to_the_slab_Å": {"C1–Pt(s)": [2.03, 2.1], "C3–Pt(s)": [2.14], "C4–Pt(s)": [2.1]}, "own_bonds_Å": {"C1–H2": 1.1, "C1–C3": 1.49, "C3–C4": 1.5, "C4–H5": 1.1, "C4–H6": 1.1, "C3–O7": 1.38, "O7–H8": 0.98}, "bader_charge_e": 0.02, "bader_charges_e": {"C1": -0.16, "H2": 0.08, "C3": 0.51, "C4": -0.04, "H5": 0.06, "H6": 0.06, "O7": -1.04, "H8": 0.56}, "work_function_eV": {"clean": 5.95, "with_it": 5.48}, "d_band_centre_of_the_bonded_atoms_when_clean_eV": -2.18, "largest_move_of_a_slab_atom_Å": 0.2, "wavenumbers_cm-1": "143 156 197 292 370 417 458 509 587 628 707 721 815 990 1036 1063 1079 1202 1312 1381 2934 2948 3034 3547", "poses_and_their_eV_above_it_on_the_structures_mesh": [["C to 2 Pt; C to 1 Pt (×2)", 0.0], ["C to 2 Pt; C to 1 Pt (×2)", 0.04], ["C to 2 Pt; C to 1 Pt (×2)", 0.05]], "structure_Å": "C1 0.00 0.00 1.58; H2 -0.73 0.06 2.40; C3 1.43 -0.12 1.97; C4 2.02 -1.49 2.11; H5 2.99 -1.45 2.62; H6 1.33 -2.20 2.58; O7 1.90 0.76 2.93; H8 1.52 1.64 2.76; Pt(s) -0.36 -1.30 0.06; Pt(s) -0.52 1.49 0.19; Pt(s) 2.10 0.46 0.03; Pt(s) 2.31 -2.31 0.19"}, "run_times": ["a search for a fragment's poses with the learned potential PET-MAD (84 atoms): 460 s on 16 vCPUs (AMD EPYC).", "relaxations with a learned potential, and not DFT (84 atoms): 25 s on one shared H100.", "rev-vdW-DF2 relaxation of a slab, 6 runs (76 to 84 atoms): 85 to 482 s each on 16 vCPUs (Intel Xeon).", "rev-vdW-DF2 single point on a slab, with a search for lower electronic states, 3 runs (76 to 84 atoms): 46 to 482 s each on 16 vCPUs (AMD EPYC, Intel Xeon).", "r²SCAN+rVV10 single point on a slab, with a search for lower electronic states, 2 runs (76 to 84 atoms): 182 to 208 s each on 16 vCPUs (AMD EPYC).", "optB88-vdW single point on a slab, with a search for lower electronic states, 2 runs (76 to 84 atoms): 71 to 110 s each on 16 vCPUs (AMD EPYC).", "RPBE single point on a slab, with a search for lower electronic states, 2 runs (76 to 84 atoms): 78 to 117 s each on 16 vCPUs (AMD EPYC).", "rev-vdW-DF2 force constants of an adsorbate by finite differences in the DFT code, 2 runs (84 atoms): 521 to 782 s each on 16 vCPUs (AMD EPYC)."]}